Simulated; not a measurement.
{"formula": "PmZn3P3", "space_group": "P6_3/mmc", "property": "orbital make-up of the electronic states", "method": {"name": "r²SCAN, with Löwdin's projections of the states", "program": "our DFT code", "known_error": "In our tests on 61 crystals, our DFT code and VASP agreed within 0.05 eV on a centre and 1 point on a share nine times in ten, but another choice of orbitals often changes a share by 10 to 60% of itself, and typically moves a centre by 0.1 eV, or by 0.3 for an early metal's d and 0.7 for a metal's p."}, "notes": ["Our DFT code projects the states on free atoms' orbitals, made orthogonal by Löwdin's method, and our own script averages over energy, so counts and shares are approximate.", "A shell's centre is the mean energy of the middle 80% of its filled states, over all its element's atoms, and its marks are the means around their 10% and 90% points. Its count includes its share of the bonds, so a formally empty shell has one too.", "In our tests against measurement (in arXiv:1505.05245 and arXiv:2007.11150), r²SCAN put the d states of Zn and Cd 1.6 to 3.2 eV too high.", "Energies are from the valence-band top, and states are counted down to −17 eV. A shell may have gaps between its marks, so its centre is a mean and needn't be a level. Weight in a distant band can pull a mark far out, and the centre too.", "The shares of the highest filled and the lowest empty state are means over any states that are degenerate with them. Those within 0.3 eV can differ, since a flatter band nearby can outweigh that state.", "The rest of the states lies in shells that aren't named, such as most elements' outer s, or in no orbital, as between the atoms. Most metals' empty p shells aren't projected on, so their neighbours' counts and shares take in part of that weight.", "The d shell of Pm is wide enough to take in part of the neighbours' states, so its weight in the filled states can be too high.", "The remaining notes are on the crystal's structure and ground state.", "Pm is calculated as trivalent, with its 4f electrons held in the core, so their moment and levels are left out. Its PAW file is pslibrary's, regenerated with an added f projector that was set by agreement with VASP."], "caution": "The crystal's structure or ground state is in some doubt; see the notes after the results.", "values": {"filled_shells": {"Pm 5d": {"electrons_per_atom": 2.1, "centre_eV": null, "lower_mark_eV": null, "upper_mark_eV": -1.8}, "Zn 3d": {"electrons_per_atom": 10.0, "centre_eV": -7.46, "lower_mark_eV": -7.8, "upper_mark_eV": -6.8}, "P 3p": {"electrons_per_atom": 4.5, "centre_eV": -3.08, "lower_mark_eV": -6.1, "upper_mark_eV": -1.3}}, "shares_within_0.3_eV_of_the_valence_band_top_percent": {"P 3p": 85, "Zn 3d": 7, "Pm 5d": 2, "the rest": 6}, "shares_within_0.3_eV_of_the_conduction_band_bottom_percent": {"Pm 5d": 63, "P 3p": 20, "Zn 3d": 2, "the rest": 15}, "shares_of_the_highest_filled_state_percent": {"P 3p": 88, "Zn 3d": 7, "the rest": 5}, "shares_of_the_lowest_empty_state_percent": {"Pm 5d": 67, "P 3p": 17, "Zn 3d": 2, "the rest": 14}}, "structure": {"cell": {"a": 4.01, "c": 19.971}, "sites": [["Pm", "2a", 0, 0, 0], ["Zn", "2c", "1/3", "2/3", 0.25], ["Zn", "4f", "1/3", "2/3", 0.6299], ["P", "2d", "1/3", "2/3", 0.75], ["P", "4f", "1/3", "2/3", 0.0877]], "relaxed_in": "r²SCAN", "starting_structure": "a guess, made by putting other elements into another crystal's structure, and relaxing or resizing it with learned potentials"}, "ground_state": {"method": "r²SCAN", "program": "our DFT code", "energy_above_hull_meV_per_atom": 0, "magnetic_order_without_4f_moments": "none"}, "notes_on_the_results": {"notes": ["Part of Pm 5d lies far down, among the s bands, which pull its lower mark down to −10.1 eV, and can pull its centre too, which comes out at −3.92 eV, so neither is given as a value.", "The remaining notes are on the crystal's structure and ground state.", "In r²SCAN, a gap as narrow as this crystal's is often half the real one, or less."]}, "run_times": {"this_property": ["Our DFT code, r²SCAN single point with density of states (14 atoms, 243 k-points, 768-point k-mesh for the density of states): 30 s on 16 vCPUs (Intel Xeon)."]}}